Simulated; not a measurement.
{"formula": "CoAsS", "space_group": "Pmn2_1", "property": "Seebeck coefficient against doping and temperature", "of": {"carriers": "electrons"}, "method": {"name": "Boltzmann equation at a constant relaxation time, on r²SCAN's bands with spin–orbit coupling", "program": "The DFT code and BoltzTraP2 26.3.1", "known_error": "In our tests on six undoped semimetals at 300 K, it had the wrong sign in four, and missed the measured coefficients by 9 to 177 μV/K. In later tests with the DFT code on ScAs and WSi₂, whose bands overlap by over 1 eV, it had the right signs, and missed their small coefficients by up to 7 μV/K. In our tests on 18 doped crystals with gaps under 1 eV in r²SCAN, it missed 76 measured coefficients by 24 μV/K in the median, and nine in ten by under 100."}, "notes": ["BoltzTraP2 interpolated the bands from 327 k-points that symmetry leaves distinct, and misses further points near the edges by about 1 meV.", "The undoped values hang on the gap, and the coefficient above all on the assumption that electrons and holes have the same relaxation time.", "Each mass is that of one parabolic band with as many electrons and the same conductivity or Seebeck coefficient. Those are of the electrons alone, and count the undoped crystal's own among them.", "The values without an axis are for grains of all orientations side by side.", "While one sign of carrier conducts, the coefficient depends on how the relaxation time changes with energy, and not on its length. The second set of values has scattering in proportion to the density of states, which in doped crystals missed measurements by more, nearly always falling short, and sometimes had the wrong sign.", "Doping only moves the Fermi level in the static crystal's bands, which is crude at 10²¹ per cm³. Phonon drag and polarons are left out, and whether the crystal can be so doped or so heated isn't calculated."], "caution": "Some of these results are doubtful; see the notes after them.", "values": {"net_doping_per_cm3": [1e+18, 1e+19, 1e+20, 1e+21], "seebeck_coefficient_microvolt_per_K": {"300 K": [46, -143, -158, -51], "600 K": [33, 3, -171, -108], "900 K": [14, 3, -96, -156]}, "seebeck_coefficient_with_scattering_by_density_of_states_microvolt_per_K": {"300 K": [128, 6, -98, -14], "600 K": [105, 95, -34, -34], "900 K": [90, 88, 51, -48]}, "seebeck_coefficient_by_axis_microvolt_per_K": {"a": {"300 K": [109, -87, -154, -51], "600 K": [96, 71, -135, -110], "900 K": [76, 67, -31, -160]}, "b": {"300 K": [42, -146, -160, -53], "600 K": [3, -26, -183, -110], "900 K": [-32, -43, -132, -158]}, "c": {"300 K": [-45, -204, -159, -50], "600 K": [-31, -63, -194, -105], "900 K": [-34, -45, -138, -151]}}, "conductivity_over_relaxation_time_1e18_per_ohm_m_s": {"300 K": [0.45, 0.5, 3.1, 28], "600 K": [2.5, 2.5, 3.7, 27], "900 K": [5.7, 5.7, 6.0, 25]}, "conductivity_over_relaxation_time_by_axis_1e18_per_ohm_m_s": {"a": {"300 K": [0.54, 0.53, 2.9, 25], "600 K": [3.2, 3.0, 3.6, 24], "900 K": [7.3, 7.2, 6.7, 23]}, "b": {"300 K": [0.45, 0.51, 3.2, 29], "600 K": [2.4, 2.4, 3.7, 28], "900 K": [5.2, 5.2, 5.8, 26]}, "c": {"300 K": [0.35, 0.48, 3.3, 29], "600 K": [2.0, 2.0, 3.7, 27], "900 K": [4.7, 4.7, 5.5, 25]}}, "undoped_seebeck_coefficient_microvolt_per_K": {"300 K": 72, "600 K": 36, "900 K": 15}, "undoped_seebeck_coefficient_with_scattering_by_density_of_states_microvolt_per_K": {"300 K": 138, "600 K": 105, "900 K": 90}, "undoped_seebeck_coefficient_by_axis_microvolt_per_K": {"a": {"300 K": 131, "600 K": 99, "900 K": 77}, "b": {"300 K": 67, "600 K": 6, "900 K": -31}, "c": {"300 K": -17, "600 K": -27, "900 K": -33}}, "undoped_conductivity_over_relaxation_time_1e18_per_ohm_m_s": {"300 K": 0.46, "600 K": 2.5, "900 K": 5.7}, "undoped_conductivity_over_relaxation_time_by_axis_1e18_per_ohm_m_s": {"a": {"300 K": 0.56, "600 K": 3.2, "900 K": 7.4}, "b": {"300 K": 0.46, "600 K": 2.4, "900 K": 5.2}, "c": {"300 K": 0.35, "600 K": 2.0, "900 K": 4.7}}, "undoped_carriers_of_each_sign_per_cm3": {"300 K": 4.9e+18, "600 K": 3e+19, "900 K": 7.8e+19}, "fermi_level_above_the_conduction_band_bottom_eV": {"300 K": [-0.04, -0.02, 0.06, 0.24], "600 K": [-0.06, -0.05, 0.02, 0.22], "900 K": [-0.07, -0.07, -0.02, 0.18]}, "conductivity_mass_in_electron_masses": {"300 K": [0.89, 0.89, 0.9, 1.0], "600 K": [0.93, 0.94, 0.94, 1.1], "900 K": [1.0, 1.0, 1.0, 1.1]}, "seebeck_mass_in_electron_masses": {"300 K": [1.3, 1.3, 1.4, 1.7], "600 K": [1.5, 1.5, 1.6, 2.0], "900 K": [1.8, 1.8, 1.9, 2.3]}, "highest_power_factor_over_relaxation_time_1e10_W_per_m_K2_s": {"300 K": 8.4, "600 K": 31, "900 K": 61}, "doping_at_that_power_factor_per_cm3": {"300 K": 2e+20, "600 K": 1e+21, "900 K": 1e+21}, "seebeck_coefficient_at_that_power_factor_microvolt_per_K": {"300 K": -116, "600 K": -108, "900 K": -156}, "gap_of_these_bands_eV": 0.06}, "structure": {"cell": {"a": 3.467, "b": 4.585, "c": 5.546}, "sites": [["Co", "2a", 0, 0.2388, 0], ["As", "2a", 0, 0.4585, 0.3758], ["S", "2a", 0, 0.0512, 0.6258]], "relaxed_in": "r²SCAN", "starting_structure": "a measured one from the Crystallography Open Database"}, "ground_state": {"method": "r²SCAN", "program": "dft", "energy_above_hull_meV_per_atom": 0, "magnetic_order": "none"}, "notes_on_the_results": {"notes": ["The undoped crystal's own electrons and holes change the coefficient by 10 μV/K or more up to 10¹⁹ per cm³ at 300 K, up to 10²⁰ at 600 K and up to 10²⁰ at 900 K, and the second set's often at heavier doping and lower temperature too. Those values, of which some even have their sign reversed, hang on the gap, and on giving electrons and holes the same relaxation time. r²SCAN usually makes a gap too narrow. HSE06 gives these bands a gap of 0.78 eV.", "The bands have a gap of 0.06 eV, against a gap of 0.09 eV without spin–orbit coupling. A narrow gap or an overlap can change much with the method, and these results with it.", "Within 0.3 eV of their bottom, the conduction bands have minima at the zone-boundary point k = (0.5, 0, 0.5) (one valley) and at the zone-boundary point k = (0.5, 0, 0.5) (one valley, 0.03 eV higher). Here k is in the reciprocal axes of the conventional cell. Valleys with a barrier of under 15 meV between them count as one.", "The highest power factor is sought among the dopings of 10¹⁷ to 10²¹ per cm³ that give the coefficient the carriers' own sign, and leave the Fermi level within 0.5 eV of the gap. At 600 and 900 K it is still rising at one of those limits.", "The remaining notes are on the crystal's structure and ground state.", "The crystal's relaxation began in space group P2_1 with 6 atoms in the primitive cell, and ended within 0.03 Å of the higher symmetry of space group Pmn2_1.", "In r²SCAN, a gap as narrow as this crystal's is often half the real one, or less."]}, "run_times": {"this_property": ["r²SCAN+SOC single point with band energies, 3 runs (6 atoms, 200 k-points): from 16 s (bands at 84 k-points) to 25 s (bands at 189 k-points) on 16 vCPUs (AMD EPYC), summing to 59 s.", "BoltzTraP2, band interpolation and Boltzmann transport (6 atoms, 12 bands, 327 irreducible k-points): 7 s on 4 vCPUs (Intel Xeon).", "BoltzTraP2, band interpolation and search for valleys (6 atoms, 12 bands, 327 irreducible k-points): 4 s on 4 vCPUs (Intel Xeon).", "Together these used 16 vCPU-minutes."]}}